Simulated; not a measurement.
{"formula": "Mg2AgGaAl", "space_group": "P2_1/m", "property": "orbital make-up of the electronic states", "method": {"name": "r²SCAN, with Löwdin's projections of the states", "program": "our DFT code", "known_error": "In our tests on 61 crystals, our DFT code and VASP agreed within 0.05 eV on a centre and 1 point on a share nine times in ten, but another choice of orbitals often changes a share by 10 to 60% of itself, and typically moves a centre by 0.1 eV, or by 0.3 for an early metal's d and 0.7 for a metal's p."}, "notes": ["Our DFT code projects the states on free atoms' orbitals, made orthogonal by Löwdin's method, and our own script averages over energy, so counts and shares are approximate.", "A shell's centre is the mean energy of the middle 80% of its filled states, over all its element's atoms, and its marks are the means around their 10% and 90% points. Its count includes its share of the bonds, so a formally empty shell has one too.", "Energies are from the Fermi level, and states are counted down to −12 eV, or −17 for Ga 4s, Ga 4p and Al 3p. A shell may have gaps between its marks, so its centre is a mean and needn't be a level. Weight in a distant band can pull a mark far out, and the centre too.", "Densities of states are of both spins, and are converged to about 5%, except beside narrow peaks and in dips. Those at the Fermi level are averaged over about 0.1 eV, so beside a steep edge they take in its tail."], "caution": "Some of these results are doubtful; see the notes after them.", "values": {"filled_shells": {"Ag 4d": {"electrons_per_atom": 9.8, "centre_eV": -5.66, "lower_mark_eV": -6.5, "upper_mark_eV": -4.7}, "Ga 4s": {"electrons_per_atom": 1.4, "centre_eV": -6.4, "lower_mark_eV": -9.4, "upper_mark_eV": -1.9}, "Ga 4p": {"electrons_per_atom": 3.1, "centre_eV": -3.02, "lower_mark_eV": -6.3, "upper_mark_eV": -0.7}, "Al 3p": {"electrons_per_atom": 2.5, "centre_eV": -3.81, "lower_mark_eV": -8.1, "upper_mark_eV": -0.8}}, "states_at_the_fermi_level_per_eV_per_atom": 0.25, "mean_states_per_eV_per_atom_in_ranges_from_the_fermi_level": {"−1.5 to 0 eV": 0.3, "−0.3 to 0 eV": 0.26, "0 to 0.3 eV": 0.25, "0 to 1.5 eV": 0.32}, "shares_at_the_fermi_level_percent": {"Ga 4p": 28, "Al 3p": 21, "Ga 4s": 5, "Ag 4d": 2, "the rest": 45}, "states_at_the_fermi_level_per_eV_per_atom_of_its_element": {"Ag 4d": 0.028, "Ga 4s": 0.057, "Ga 4p": 0.34, "Al 3p": 0.26}}, "structure": {"cell": {"a": 6.508, "b": 4.221, "c": 7.369, "beta": 110.86}, "sites": [["Mg", "2e", 0.0302, 0.25, 0.1902], ["Mg", "2e", 0.6294, 0.25, 0.4149], ["Ag", "2e", 0.0991, 0.25, 0.6174], ["Ga", "2e", 0.6433, 0.25, 0.8028], ["Al", "2e", 0.3418, 0.25, 0.9779]], "relaxed_in": "r²SCAN", "starting_structure": "a calculated one from the Alexandria database"}, "ground_state": {"method": "r²SCAN", "program": "our DFT code", "energy_above_hull_meV_per_atom": 45, "magnetic_order": "none"}, "notes_on_the_results": {"notes": ["Within 1.5 eV of the Fermi level the density of states, per eV and atom and averaged over about 0.1 eV, is highest (0.38) at +1.05 eV. Within 1.5 eV of the Fermi level it is lowest (0.24) at +0.05 eV.", "The rest of the states lies in shells that aren't named, such as most elements' outer s, or in no orbital, as between the atoms. At the Fermi level it is so large that the named shells are a poor description. Most metals' empty p shells aren't projected on, so their neighbours' counts and shares take in part of that weight."]}, "run_times": {"this_property": ["Our DFT code, r²SCAN single point with density of states (10 atoms, 270 k-points, 1,760-point k-mesh for the density of states): 65 s on 16 vCPUs (Intel Xeon)."]}}